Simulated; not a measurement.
{"material": "amorphous SiO₂/largely crystalline HfO₂ with an oxide layer of 75% Ac and 25% Pb", "family": "dipole layers between amorphous silica and largely crystalline hafnia", "design": {"dopant": "Pb", "codopant": "Ac", "share": 75}, "added_cations_1e14_per_cm2": {"Ac": 5.44, "Pb": 1.81}, "method": "Learned potentials made this structure. NEP89 quenched the two films, and PET-MAD relaxed them, and then, with every mass set to 25 u, melted the middle of the stack at 5000 K, held it at 3200 K for 4.5 ps, cooled it to 1400 K in 9 ps and then to 100 K, and relaxed it. r²SCAN at 500 eV (PAW, Γ point, dipole correction) then relaxed it for up to 12 steps, towards 0.12 eV/Å. Atoms tagged 0 stayed where the potentials put them, and those tagged 2 moved as one body. The undoped stacks' and crystalline oxides' values were calculated beforehand in the DFT code, with the same PAW files. A threshold shift is the vacuum step of a blank, which is the same stack with a layer of HfO₂, less this stack's.", "check_against_measurements": "This method missed its check: for six elements, differences between mean shifts were 0.32 V off, where 0.25 was allowed and predicting no change gives 0.44. That supports a large change's direction, and not its size. The other quantities are unchecked. No measured shift was compared for Ac. No measured shift was compared for Pb.", "limits": "There is no silicon channel, gate metal or fixed charge, and the layer was put at the interface by hand. The potentials have no explicit long-range electrostatics. PET-MAD's energies favour large dipoles more than r²SCAN's do, so it probably exaggerates differences between layers. The slab's free faces can set its gap. The melt's height is fixed by an assumed volume for each oxide, which the added thickness mostly repeats.", "note": "This is one small glass. Its step scatters from glass to glass by 0.6 to 1.2 V, depending on the layer, so only the mean of many is a prediction. A state's shares are as the DFT code divides it among the atoms, and another division would give other shares.", "zero_of_the_shifts": "The blank only adds HfO₂ to HfO₂, which should shift nothing, yet its vacuum step lies 0.26 ± 0.05 V from that of the stack with no layer, for an unknown cause. So the zero of these shifts is unsure by about that much, and those from the blank were mostly more negative than the measured ones.", "threshold_shift_of_all_cells_V": {"mean": -0.815, "standard_error": 0.072, "cells": 127, "mean_from_the_stack_with_no_layer": -0.549}, "r2SCAN": {"vacuum_step_hafnia_less_silica_eV": -0.805, "slab_gap_eV": 3.31, "highest_filled_state_shares": {"O": 0.8, "Si": 0.0, "Hf": 0.04, "Ac": 0.02, "Pb": 0.14}, "lowest_empty_state_shares": {"O": 0.44, "Si": 0.0, "Hf": 0.44, "Ac": 0.0, "Pb": 0.12}, "threshold_shift_V": -0.461, "largest_force_left_eV_per_angstrom": 0.111, "dopants": {"Ac": {"effective_coordination_number": 5.21, "oxygen_bond_angstrom": 2.509, "share_of_its_oxygens_on_Si": 0.54, "share_of_its_oxygens_on_Hf": 0.57}, "Pb": {"effective_coordination_number": 4.37, "oxygen_bond_angstrom": 2.459, "share_of_its_oxygens_on_Si": 0.0, "share_of_its_oxygens_on_Hf": 1.0}}, "Si_O_Si_bridges": 41, "oxygens_on_one_Si": 14, "O_O_bonds": 0}, "structure_from_the_learned_potentials": {"cell_angstrom": [10.5, 10.5, 30.0], "elements": "O O Si O O O O O O Si Si O Si Si Si O O O Si O O O Si O O O Si Si O O Si O O O Si O Si O O Si O O O O O Si O Si O Si Si O O Si Si Si O O O O O Si O O O O Si Si O O O O Hf O O Hf Hf O O Hf O O O Hf O O O O O O O O O Hf O O O Hf Hf O O Hf O Hf O O Hf O Hf O Hf O O O Hf O Hf Hf O O O O O Hf Hf O Hf Hf Hf Hf O O O O O O Hf O O O O Hf O O O O Ac Ac Ac Pb O O Ac Ac O Pb O O Ac O O O O", "tags": "0111101110000010111110111110000101101110001000100110001101101110110101012112212111112221121122221122211112222121211112222211211211111122112222221111111111111111111", "positions_angstrom": [[4.499, 5.243, 8.107], [2.037, 2.687, 9.746], [4.59, 5.578, 14.859], [8.638, 0.496, 13.834], [6.099, 9.057, 11.5], [5.368, 9.921, 7.937], [8.882, 5.006, 11.112], [0.037, 9.135, 14.259], [1.391, 8.665, 10.857], [0.792, 3.009, 8.758], [7.914, 2.068, 6.483], [8.447, 5.785, 8.617], [2.76, 0.124, 5.743], [0.438, 2.083, 5.973], [8.95, 6.294, 10.038], [2.792, 8.955, 5.329], [2.538, 3.528, 12.151], [7.968, 7.454, 10.521], [3.072, 5.067, 12.058], [6.225, 6.537, 12.213], [1.801, 6.135, 11.862], [0.823, 3.657, 5.588], [6.376, 7.583, 10.991], [6.196, 0.88, 9.922], [7.161, 3.234, 10.427], [8.022, 2.946, 14.297], [2.886, 2.31, 11.088], [3.788, 9.513, 8.13], [1.086, 4.467, 8.039], [6.609, 2.054, 5.478], [2.963, 7.455, 6.16], [5.373, 7.13, 9.748], [4.731, 3.863, 5.853], [6.725, 1.622, 12.376], [4.175, 6.073, 9.479], [4.02, 1.155, 5.324], [1.348, 3.116, 15.826], [3.738, 5.686, 13.424], [4.521, 2.432, 10.998], [8.201, 5.135, 7.16], [9.337, 1.757, 5.73], [6.716, 5.608, 6.591], [9.143, 2.495, 11.985], [8.079, 3.522, 7.187], [2.84, 0.066, 7.362], [6.01, 0.874, 8.353], [5.428, 4.188, 14.799], [5.057, 2.26, 6.011], [9.622, 5.495, 6.389], [8.776, 3.408, 10.69], [6.093, 2.082, 10.956], [3.342, 8.028, 7.637], [1.396, 0.926, 5.283], [5.08, 5.308, 6.578], [2.687, 9.67, 11.147], [9.055, 9.577, 14.534], [7.493, 1.018, 7.674], [2.446, 0.784, 11.464], [4.096, 5.116, 10.81], [1.676, 6.366, 6.177], [2.643, 6.665, 9.512], [8.151, 1.867, 13.127], [9.863, 3.074, 9.557], [4.261, 6.503, 5.78], [3.499, 9.639, 9.736], [10.498, 6.706, 9.968], [0.707, 5.04, 6.526], [1.461, 7.076, 10.518], [0.707, 1.94, 7.555], [0.37, 4.411, 15.627], [5.08, 1.998, 7.624], [8.673, 4.073, 17.656], [9.064, 4.696, 23.178], [5.587, 10.088, 21.107], [7.316, 10.422, 18.688], [3.812, 2.109, 24.284], [7.312, 2.11, 24.286], [4.727, 1.001, 13.986], [5.561, 6.058, 24.659], [8.987, 9.208, 18.776], [2.02, 10.035, 21.103], [1.677, 2.965, 17.421], [5.581, 6.798, 19.48], [7.473, 7.823, 16.083], [0.308, 8.833, 22.902], [9.065, 3.254, 24.708], [3.812, 8.832, 22.899], [3.835, 1.083, 16.746], [6.241, 1.816, 16.607], [3.816, 6.11, 22.7], [2.747, 3.111, 15.035], [2.839, 7.245, 19.814], [7.306, 8.831, 22.901], [9.057, 9.945, 23.185], [7.31, 6.112, 22.7], [9.058, 0.81, 24.658], [2.162, 4.775, 21.041], [9.239, 3.781, 19.543], [5.56, 9.948, 23.188], [7.317, 3.582, 22.892], [2.061, 3.251, 24.702], [0.426, 0.652, 20.341], [2.372, 1.61, 19.668], [1.904, 3.595, 19.299], [8.712, 5.187, 20.794], [0.313, 6.112, 22.699], [5.565, 4.698, 23.177], [5.561, 0.813, 24.665], [0.309, 7.355, 24.288], [9.035, 10.451, 20.873], [3.811, 7.356, 24.288], [8.723, 9.682, 16.18], [9.056, 8.5, 24.713], [5.71, 4.874, 21.089], [10.018, 5.733, 16.918], [8.65, 7.473, 17.69], [7.175, 6.511, 20.676], [0.311, 2.109, 24.282], [2.06, 6.056, 24.655], [3.815, 3.58, 22.89], [2.06, 0.81, 24.655], [0.308, 0.861, 22.699], [3.478, 5.86, 15.949], [7.152, 0.793, 20.545], [7.307, 7.356, 24.289], [2.943, 8.896, 15.785], [4.566, 2.302, 15.301], [2.06, 9.943, 23.183], [5.448, 0.247, 17.68], [3.911, 5.788, 20.574], [5.793, 6.726, 15.064], [7.676, 2.614, 19.999], [0.216, 2.716, 20.293], [5.293, 1.506, 19.443], [3.818, 0.861, 22.701], [2.06, 8.499, 24.711], [3.767, 0.327, 20.451], [0.369, 5.008, 18.779], [7.308, 0.862, 22.702], [0.313, 3.581, 22.888], [5.558, 8.503, 24.717], [2.064, 4.695, 23.177], [9.061, 6.058, 24.657], [5.563, 3.256, 24.703], [0.502, 1.731, 15.557], [5.895, 8.958, 16.751], [5.285, 9.3, 13.621], [8.718, 1.894, 16.516], [1.69, 0.094, 17.015], [0.657, 7.058, 20.41], [0.852, 7.098, 16.627], [3.879, 9.814, 18.715], [3.83, 7.51, 17.65], [1.719, 7.49, 14.432], [3.253, 8.978, 12.49], [5.84, 3.629, 18.707], [0.456, 9.299, 19.111], [9.951, 0.906, 18.445], [7.537, 5.26, 13.582], [3.704, 4.501, 18.993], [7.848, 8.51, 14.189], [8.33, 8.015, 20.235], [8.558, 6.151, 15.499]]}, "structure_after_r2SCAN": {"cell_angstrom": [10.5, 10.5, 30.0], "elements": "O O Si O O O O O O Si Si O Si Si Si O O O Si O O O Si O O O Si Si O O Si O O O Si O Si O O Si O O O O O Si O Si O Si Si O O Si Si Si O O O O O Si O O O O Si Si O O O O Hf O O Hf Hf O O Hf O O O Hf O O O O O O O O O Hf O O O Hf Hf O O Hf O Hf O O Hf O Hf O Hf O O O Hf O Hf Hf O O O O O Hf Hf O Hf Hf Hf Hf O O O O O O Hf O O O O Hf O O O O Ac Ac Ac Pb O O Ac Ac O Pb O O Ac O O O O", "tags": "0111101110000010111110111110000101101110001000100110001101101110110101012112212111112221121122221122211112222121211112222211211211111122112222221111111111111111111", "positions_angstrom": [[4.499, 5.243, 8.107], [2.048, 2.701, 9.728], [4.498, 5.695, 14.841], [8.646, 0.613, 13.964], [6.027, 9.005, 11.61], [5.368, 9.921, 7.937], [8.868, 4.996, 11.114], [0.002, 9.312, 14.61], [1.346, 8.685, 10.778], [0.792, 3.009, 8.758], [7.914, 2.068, 6.483], [8.447, 5.785, 8.617], [2.76, 0.124, 5.743], [0.438, 2.083, 5.973], [8.907, 6.292, 10.057], [2.792, 8.955, 5.329], [2.528, 3.528, 12.147], [7.918, 7.434, 10.563], [3.029, 5.081, 12.041], [6.173, 6.421, 12.191], [1.742, 6.13, 11.824], [0.823, 3.657, 5.588], [6.317, 7.554, 11.055], [6.19, 0.844, 9.919], [7.169, 3.18, 10.441], [7.847, 3.005, 14.282], [2.883, 2.311, 11.085], [3.788, 9.513, 8.13], [1.086, 4.467, 8.039], [6.609, 2.054, 5.478], [2.963, 7.455, 6.16], [5.334, 7.138, 9.766], [4.731, 3.863, 5.853], [6.729, 1.522, 12.373], [4.15, 6.078, 9.479], [4.02, 1.155, 5.324], [1.134, 3.36, 15.901], [3.672, 5.744, 13.386], [4.522, 2.402, 10.996], [8.201, 5.135, 7.16], [9.337, 1.757, 5.73], [6.716, 5.608, 6.591], [9.128, 2.511, 12.039], [8.079, 3.522, 7.187], [2.84, 0.066, 7.362], [6.01, 0.874, 8.353], [5.303, 4.297, 14.859], [5.057, 2.26, 6.011], [9.622, 5.495, 6.389], [8.778, 3.395, 10.72], [6.093, 2.034, 10.972], [3.342, 8.028, 7.637], [1.396, 0.926, 5.283], [5.08, 5.308, 6.578], [2.641, 9.674, 11.117], [8.979, 9.723, 14.738], [7.493, 1.018, 7.674], [2.404, 0.789, 11.426], [4.035, 5.094, 10.778], [1.676, 6.366, 6.177], [2.612, 6.669, 9.484], [8.104, 1.9, 13.164], [9.871, 3.065, 9.578], [4.261, 6.503, 5.78], [3.49, 9.652, 9.724], [10.451, 6.723, 9.968], [0.707, 5.04, 6.526], [1.428, 7.085, 10.488], [0.707, 1.94, 7.555], [0.225, 4.712, 15.658], [5.08, 1.998, 7.624], [8.451, 4.333, 17.7], [8.748, 4.982, 23.233], [5.286, 10.354, 21.165], [7.031, 10.692, 18.711], [3.496, 2.395, 24.339], [6.996, 2.396, 24.341], [4.558, 1.24, 13.908], [5.246, 6.344, 24.714], [8.707, 9.473, 18.736], [1.704, 10.253, 21.153], [1.462, 3.29, 17.496], [5.307, 7.028, 19.517], [7.278, 7.939, 16.136], [-0.008, 9.118, 22.957], [8.749, 3.539, 24.763], [3.496, 9.117, 22.954], [3.539, 1.125, 16.637], [5.914, 2.043, 16.685], [3.5, 6.396, 22.755], [2.514, 3.311, 15.072], [2.575, 7.5, 19.864], [6.991, 9.116, 22.956], [8.741, 10.23, 23.24], [6.994, 6.397, 22.755], [8.742, 1.096, 24.713], [1.878, 5.018, 21.115], [8.951, 4.074, 19.603], [5.244, 10.234, 23.243], [7.001, 3.867, 22.947], [1.745, 3.537, 24.757], [0.133, 0.888, 20.332], [2.103, 1.884, 19.814], [1.621, 3.829, 19.382], [8.395, 5.455, 20.863], [-0.003, 6.398, 22.754], [5.249, 4.984, 23.232], [5.245, 1.099, 24.72], [-0.007, 7.641, 24.343], [8.735, 10.726, 20.927], [3.495, 7.642, 24.343], [8.595, 9.862, 16.364], [8.74, 8.785, 24.768], [5.401, 5.137, 21.161], [9.873, 5.995, 17.026], [8.444, 7.624, 17.757], [6.886, 6.803, 20.729], [-0.005, 2.394, 24.337], [1.744, 6.342, 24.71], [3.499, 3.866, 22.945], [1.745, 1.095, 24.71], [-0.008, 1.147, 22.754], [3.336, 6.018, 15.875], [6.857, 1.041, 20.563], [6.991, 7.641, 24.344], [2.869, 8.946, 15.61], [4.312, 2.452, 15.298], [1.744, 10.229, 23.238], [5.132, 0.43, 17.698], [3.614, 6.027, 20.629], [5.703, 6.839, 15.082], [7.388, 2.862, 19.988], [-0.115, 2.942, 20.301], [4.978, 1.722, 19.458], [3.502, 1.147, 22.756], [1.744, 8.784, 24.766], [3.448, 0.515, 20.458], [0.095, 5.288, 18.898], [6.992, 1.147, 22.757], [-0.003, 3.867, 22.943], [5.242, 8.788, 24.772], [1.748, 4.981, 23.232], [8.745, 6.344, 24.712], [5.247, 3.541, 24.758], [0.251, 1.995, 15.664], [5.716, 9.164, 16.758], [5.106, 9.464, 13.717], [8.428, 2.116, 16.601], [1.358, 0.04, 16.779], [0.398, 7.393, 20.431], [0.784, 7.318, 16.799], [3.592, 10.0, 18.732], [3.608, 7.642, 17.656], [1.596, 7.426, 14.454], [3.169, 8.973, 12.458], [5.539, 3.838, 18.706], [0.153, 9.489, 19.156], [9.683, 1.082, 18.472], [7.529, 5.328, 13.652], [3.409, 4.765, 19.042], [7.771, 8.701, 14.319], [8.011, 8.293, 20.225], [8.488, 6.384, 15.536]]}, "run_times": ["melt and quench of 2 cells with the learned potential PET-MAD, 64 runs (163 atoms): 2,033 to 6,212 s each on 4 vCPUs (AMD EPYC, Intel Xeon).", "r²SCAN relaxation, 128 runs (163 atoms): 341 to 1,994 s each on 16 vCPUs (AMD EPYC, Intel Xeon).", "HSE06 single point, 4 runs (163 atoms): 802 to 1,280 s each on 16 vCPUs (AMD EPYC, Intel Xeon)."]}